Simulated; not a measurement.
{"formula": "Y4Co7Si6", "space_group": "Im-3m", "property": "magnetic ordering temperature, exchange couplings and magnons", "method": {"name": "r²SCAN linear response, with a classical Monte Carlo", "program": "The DFT code and UppASD 6.0.2"}, "notes": ["The spins are turned slightly, with all the electrons free to relax, and the energy is mapped on E = −Σ J e·e over pairs of unit vectors, so a positive J favours parallel spins.", "The response is on a k-mesh of 343 points, with 182 empty bands and a smearing of 0.1 eV.", "The Curie–Weiss temperature is much rougher than an ordering temperature, and can have the wrong sign where couplings compete.", "A coupling's neighbours are the number of such pairs that an atom of its first site has, on average.", "An element's sites are numbered as they come in the structure.", "The remaining notes are on the crystal's structure and ground state.", "r²SCAN puts the magnetic metals Cr, Fe and Co too low in energy beside many of their compounds, so one that has been made can seem unstable, most of all where that element is among its competing phases.", "r²SCAN can give a metal moments that are too large, or that the real one lacks, and can choose the wrong order."], "caution": "Some of these results are doubtful; see the notes after them.", "values": {"curie_temperature_K": 200, "mean_field_temperature_K": 242, "curie_weiss_temperature_K": 242, "model_keeps_the_order": true, "magnon_bandwidth_meV": 109, "mean_spins_within_spheres_μB": {"Co1": 1.61}, "chief_couplings": [{"pair": "Co1–Co1", "distance_Å": 6.93, "neighbours": 8, "J_meV": 4.15}, {"pair": "Co1–Co1", "distance_Å": 8.0, "neighbours": 6, "J_meV": 4.78}, {"pair": "Co1–Co1", "distance_Å": 11.32, "neighbours": 12, "J_meV": 0.62}]}, "structure": {"cell": {"a": 8.004}, "sites": [["Y", "8c", 0.25, 0.25, 0.25], ["Co", "2a", 0, 0, 0], ["Co", "12d", 0.25, 0, 0.5], ["Si", "12e", 0.3443, 0, 0]], "relaxed_in": "r²SCAN", "starting_structure": "a guess, made by putting other elements into a known structure and scaling its cell"}, "ground_state": {"method": "r²SCAN", "program": "dft", "energy_above_hull_meV_per_atom": 136, "magnetic_order": "ferromagnetic"}, "notes_on_the_results": {"notes": ["In this calculation it is a metal. The moment on Co2 (0.21 μB) counts as induced, and not as a spin.", "All of one atom's couplings add up to: Co1 +62.6 meV. The model fades them out between 7 and 14 Å, and each sum is of the faded ones, though the chief couplings are given whole.", "In the model this order is stable against every small turn, so no spiral, canting or other order lies lower.", "The magnons are from linear spin-wave theory without anisotropy, and the stiffness D of ħω = Dq² is 2530 meV Å². That is an exchange stiffness A of 1.9 pJ/m. The stiffness is for the crystal's own net moment, which is 0.29 times the sum of the model's spins. With the two so far apart, neither stiffness is given as a value. The higher magnons would be broadened by the electrons' spin flips."]}, "run_times": {"this_property": ["r²SCAN single point (17 atoms, 4×4×4 k-mesh, spin-polarised, light settings): 9 s on 4 vCPUs (Intel Xeon).", "r²SCAN single point with exchange couplings (17 atoms, 7×7×7 k-mesh, spin-polarised): 7.7 min on 16 vCPUs (Intel Xeon).", "UppASD, classical Heisenberg Monte Carlo temperature scan with the model's ground state and spin waves (1 spin and 29 couplings per cell, supercells of some thousands of spins): 17 s on 16 vCPUs (Intel Xeon).", "Together these used 2.1 vCPU-hours."]}}